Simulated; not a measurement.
{"formula": "Y3Se4", "space_group": "I4/mmm", "property": "plasma frequency and Fermi velocity", "method": {"name": "r²SCAN+rVV10", "program": "The DFT code and BoltzTraP2 26.3.1", "known_error": "In our tests on 28 metals, its plasma frequencies missed the measured ones by 13% in the median and were mostly too high, most of all in the magnets Fe and FeSn, at 1.7 and 2.6 times the measured."}, "notes": ["BoltzTraP2 interpolated the bands from 105 irreducible k-points. The sums over the Fermi surface are at 300 K, without spin–orbit coupling. The plasma frequency is Drude's, unscreened. All electrons are taken to have one mean free path λ, which isn't calculated. Correlations that make electrons heavier are left out."], "structure": {"cell": {"a": 5.714, "c": 11.314}, "sites": [["Y", "2a", 0, 0, 0], ["Y", "4d", 0, 0.5, 0.25], ["Se", "4c", 0, 0.5, 0], ["Se", "4e", 0, 0, 0.2528]], "relaxed_in": "r²SCAN+rVV10", "starting_structure": "a calculated one from the Alexandria database"}, "values": {"plasma_frequency_eV": 3.54, "rms_fermi_velocity_1e5_m_per_s": 7.19, "resistivity_times_mean_free_path_1e-16_ohm_m2": 28.5, "lowest_plasma_frequency_eV": 2.96, "highest_plasma_frequency_eV": 3.8, "resistivity_times_mean_free_path_along_best_axis_1e-16_ohm_m2": 25.7, "resistivity_times_mean_free_path_along_worst_axis_1e-16_ohm_m2": 36.8}, "ground_state": {"method": "r²SCAN+rVV10", "program": "dft", "energy_above_hull_meV_per_atom": 36, "magnetic_order": "none"}, "notes_on_the_results": {"notes": ["The plasma frequency is 3.80 eV in the ab plane and 2.96 along c, with a root mean square of 3.54. On their own k-mesh, these sums have 0.25 states per eV and atom at the Fermi level.", "The resistivity times λ is 25.7 × 10⁻¹⁶ Ω m² in the ab plane and 36.8 along c, with a harmonic mean of 28.5.", "The remaining notes are on the crystal's structure and ground state.", "The crystal lies 36 meV per atom above another structure of this formula, one built by analogy with a form of Y₃Se₂S₂, in space group C2/m."]}, "run_times": {"this_property": ["r²SCAN+rVV10 single point with band energies (7 atoms, 245 k-points, bands at 46 k-points): 12 s on 4 vCPUs (Intel Xeon).", "r²SCAN+rVV10 single point with band energies, 2 runs (7 atoms, 245 k-points): 5 s (bands at 105 k-points) and 13 s (bands at 320 k-points) on 16 vCPUs.", "BoltzTraP2, band interpolation and Boltzmann transport, 2 runs (7 atoms, 3 bands): 8 s (46 irreducible k-points) and 8 s (105 irreducible k-points) on 4 vCPUs (Intel Xeon).", "Together these used 6.7 vCPU-minutes."]}}